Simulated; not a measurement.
{"formula": "KYb(NH2)4", "space_group": "C2/c", "property": "effective masses", "method": {"name": "r²SCAN without spin–orbit coupling or phonons, as the bare bands' conductivity masses, averaged over each edge's carriers at 300 K", "program": "The DFT code and BoltzTraP2 26.3.1"}, "notes": ["A carrier's mass is the harmonic mean over directions.", "The distance to the next band is the least at one k-point, among the states within 0.1 eV of the edge.", "A density-of-states mass is that of one band with both spins which would hold as many carriers.", "Spin–orbit coupling on its heavy atoms can change the masses markedly.", "The moments are held in their order, which a real crystal may have lost at 300 K. Another order, even of nearly the same energy, can halve or double a heavy mass.", "Values are capped at 50 mₑ. A heavier mass is only rough, and the interpolation's noise can make it far too light.", "Coordinates of k are in the reciprocal axes of the conventional cell.", "The remaining notes are on the crystal's structure and ground state.", "r²SCAN binds trivalent Yb too weakly, by about 0.6 eV for each Yb atom beyond its usual error, and divalent YbCl₂ by 0.4, in our tests against measurement. It also puts Yb's filled 4f levels too high, which narrows the gap of a compound of divalent Yb or closes it.", "Beside the open 4f shell of trivalent Ce, Eu or Yb, the gap in r²SCAN usually opens at the 4f levels, and was 4 to 8 times too narrow in our tests on five oxides.", "With spin–orbit coupling a gap in r²SCAN is usually too narrow, so it needn't be nearer the real one than the gap without.", "r²SCAN can choose the wrong magnetic order, or give one to a crystal that really has none."], "caution": "Some of these results are doubtful; see the notes after them.", "values": {"electron_mass_mₑ": 31, "electron_masses_by_direction_mₑ": {"at 6° from c": 12, "at 6° from the normal to the bc plane": "over 50", "along b": "over 50"}, "electron_density_of_states_mass_mₑ": 10, "effective_density_of_conduction_states_at_300_K_per_cm3": 8.3e+20, "conduction_bottom_at": "zone-boundary point k = (0, 1, 0)", "distance_to_the_next_conduction_band_of_its_spin_eV": 0.0, "distance_to_the_conduction_bottom_of_the_other_spin_eV": 2.22, "hole_mass_mₑ": 14, "hole_masses_by_direction_mₑ": {"at 13° from a": 7.3, "at 13° from the normal to the ab plane": 27, "along b": 30}, "hole_density_of_states_mass_mₑ": 8.3, "effective_density_of_valence_states_at_300_K_per_cm3": 6e+20, "valence_top_at": "Γ", "distance_to_the_next_valence_band_of_its_spin_eV": 0.0, "distance_to_the_valence_top_of_the_other_spin_eV": 0.16}, "structure": {"cell": {"a": 7.194, "b": 16.335, "c": 5.903, "beta": 120.28}, "sites": [["K", "4e", 0, 0.1941, 0.25], ["Yb", "4e", 0, 0.4358, 0.25], ["N", "8f", 0.2137, 0.4562, 0.708], ["N", "8f", 0.2101, 0.3368, 0.2071], ["H", "8f", 0.1435, 0.3094, 0.0272], ["H", "8f", 0.1339, 0.0212, 0.2079], ["H", "8f", 0.1444, 0.1441, 0.7628], ["H", "8f", 0.2151, 0.4176, 0.8449]], "relaxed_in": "r²SCAN", "starting_structure": "a guess, made by putting other elements into another crystal's structure, and relaxing or resizing it with learned potentials"}, "ground_state": {"method": "r²SCAN", "program": "dft", "energy_above_hull_meV_per_atom": 0, "magnetic_order": "ferromagnetic", "kind_of_order_is_decided_in_this_method": false}, "notes_on_the_results": {"notes": ["The conduction band comes within 0.02 eV of its bottom at Γ too.", "Electrons, whose edge lies at the zone-boundary point k = (0, 1, 0): 12.3 mₑ at 6° from c, 91 at 6° from the normal to the bc plane and 300 along b, with a harmonic mean of 31.4. Their band comes within 0.02 eV of that edge at Γ, where the gap counts as direct. Their density-of-states mass, that of one band with both spins which would hold as many carriers as all their valleys do, is 10.3 mₑ. At the edge's own wavevector, the next band of its spin lies 0.10 eV higher. Among the states within 0.1 eV of the edge, that vertical distance falls to zero. The other spin's edge lies about 2.22 eV higher.", "HSE06 puts the valence top near k = (0.33, 0, 0), so the holes' masses may differ from these.", "The gap of these bands, 0.79 eV, is well under HSE06's, 4.02, so their edges may be other states than the real ones, or have other shapes.", "The remaining notes are on the crystal's structure and ground state.", "The magnetic order is undecided, since the lowest states are too close to rank with confidence."], "on_the_method": {"known_error": "We have no test on magnets or on bands as narrow as its electrons' and holes', whose masses depend strongly on the functional, and whose real carriers often hop as small polarons."}}, "run_times": {"this_property": ["r²SCAN single point with band energies, 5 runs (28 atoms, 160 k-points, spin-polarised): from 14 s (bands at 30 k-points) to 51 s (bands at 320 k-points) on 16 vCPUs, summing to 2.8 min.", "BoltzTraP2, band interpolation and Boltzmann transport (28 atoms, 13 bands, 351 irreducible k-points): 6 s on 4 vCPUs (AMD EPYC).", "Together these used 45 vCPU-minutes."]}}